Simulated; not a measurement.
{"material": "amorphous SiO₂/largely crystalline HfO₂ with an oxide layer of 50% Dy and 50% Sm", "family": "dipole layers between amorphous silica and largely crystalline hafnia", "design": {"dopant": "Dy", "codopant": "Sm", "share": 50}, "added_cations_1e14_per_cm2": {"Dy": 3.63, "Sm": 3.63}, "method": "Learned potentials made this structure. NEP89 quenched the two films, and PET-MAD relaxed them, and then, with every mass set to 25 u, melted the middle of the stack at 5000 K, held it at 3200 K for 4.5 ps, cooled it to 1400 K in 9 ps and then to 100 K, and relaxed it. r²SCAN in our DFT code at 500 eV (PAW, Γ point, dipole correction) then relaxed it for up to 12 steps, towards 0.12 eV/Å. Atoms tagged 0 stayed where the potentials put them, and those tagged 2 moved as one body. The undoped stacks' and crystalline oxides' values were calculated beforehand in our DFT code, with the same PAW files. A threshold shift is the vacuum step of a blank, which is the same stack with a layer of HfO₂, less this stack's. The learned potential is poor for open 4f shells, so it melted Y in place of Dy, and only the DFT relaxation tells the two apart. There Dy is trivalent, with its 4f electrons held in the core, so their levels are left out of the gap. The learned potential is poor for open 4f shells, so it melted Y in place of Sm, and only the DFT relaxation tells the two apart. There Sm is trivalent, with its 4f electrons held in the core, so their levels are left out of the gap.", "check_against_measurements": "This method missed its check: for six elements, differences between mean shifts were 0.32 V off, where 0.25 was allowed and predicting no change gives 0.44. That supports a large change's direction, and not its size. The other quantities are unchecked. Measured with Dy alone, in other stacks: about −0.25 V from a 1 nm cap, of which an unknown share reached the interface (Van Elshocht et al., Journal of Vacuum Science and Technology B 27, 209, 2009). No measured shift was compared for Sm.", "limits": "There is no silicon channel, gate metal or fixed charge, and the layer was put at the interface by hand. The potentials have no explicit long-range electrostatics. PET-MAD's energies favour large dipoles more than r²SCAN's do, so it probably exaggerates differences between layers. The slab's free faces can set its gap. The melt's height is fixed by an assumed volume for each oxide, which the added thickness mostly repeats.", "note": "This is one small glass. Its step scatters from glass to glass by 0.6 to 1.2 V, depending on the layer, so only the mean of many is a prediction. A state's shares are as our DFT code divides it among the atoms, and another division would give other shares.", "caution": "Some of these results are doubtful; see the notes after them.", "zero_of_the_shifts": "The blank only adds HfO₂ to HfO₂, which should shift nothing, yet its vacuum step lies 0.26 ± 0.05 V from that of the stack with no layer, for an unknown cause. So the zero of these shifts is unsure by about that much, and those from the blank were mostly more negative than the measured ones.", "threshold_shift_of_all_cells_V": {"mean": -0.524, "standard_error": 0.077, "cells": 128, "mean_from_the_stack_with_no_layer": -0.259}, "r2SCAN": {"vacuum_step_hafnia_less_silica_eV": -1.067, "slab_gap_eV": 4.463, "highest_filled_state_shares": {"Si": 0.0, "O": 0.94, "Hf": 0.04, "Sm": 0.01, "Dy": 0.01}, "lowest_empty_state_shares": {"Si": 0.01, "O": 0.47, "Hf": 0.32, "Sm": 0.03, "Dy": 0.16}, "threshold_shift_V": -0.799, "largest_force_left_eV_per_angstrom": 0.069, "dopants": {"Dy": {"effective_coordination_number": 5.35, "oxygen_bond_angstrom": 2.251, "share_of_its_oxygens_on_Si": 0.6, "share_of_its_oxygens_on_Hf": 0.4}, "Sm": {"effective_coordination_number": 6.15, "oxygen_bond_angstrom": 2.371, "share_of_its_oxygens_on_Si": 0.71, "share_of_its_oxygens_on_Hf": 0.29}}, "Si_O_Si_bridges": 40, "oxygens_on_one_Si": 16, "O_O_bonds": 0}, "structure_from_the_learned_potentials": {"cell_angstrom": [10.5, 10.5, 29.0], "elements": "Si O O O O Si O Si O O O O O O O O Si O O O O Si Si O Si Si Si Si O O O O O O O O O Si O O O Si Si O O O Si O Si Si Si Si O O Si O O O O O O O Si Si O O Si Si O Si O O O O O O O Hf O O O O O O Hf Hf Hf Hf Hf Hf Hf O O Hf Hf Hf Hf Hf Hf Hf Hf Hf Hf O O O O O Hf O O O Hf O O Hf O O O O O O O O O O O O O Hf O O Hf O O O O O Hf O O O O O O O Sm O Dy O Dy O O Dy O O Sm O Sm O O Sm O Dy", "tags": "00000110011001011111111110001000100000011011111001110100100101001111111022111212111212111222212111111221221221112122111222122212221122221112211211111111111111111111", "positions_angstrom": [[9.438, 1.567, 7.578], [3.667, 6.087, 7.738], [10.252, 8.343, 5.958], [7.912, 2.169, 7.731], [0.241, 3.894, 8.859], [9.63, 8.003, 12.588], [7.291, 3.175, 13.963], [0.986, 3.529, 7.486], [6.335, 0.138, 7.493], [7.382, 5.403, 11.313], [4.516, 1.085, 11.554], [3.45, 8.221, 9.261], [4.907, 9.695, 5.601], [1.312, 2.337, 10.869], [9.073, 8.654, 8.457], [1.417, 4.629, 14.981], [2.676, 4.645, 14.003], [8.467, 0.798, 13.296], [1.654, 5.835, 10.049], [3.475, 1.234, 14.042], [10.055, 6.589, 13.231], [6.416, 6.575, 10.865], [7.216, 1.847, 13.056], [10.325, 0.454, 11.513], [0.186, 5.267, 9.747], [6.342, 1.71, 7.848], [2.511, 9.424, 8.671], [1.383, 8.343, 6.161], [10.394, 9.226, 13.372], [2.467, 2.821, 7.608], [5.47, 8.047, 7.541], [5.261, 2.635, 7.032], [7.222, 6.342, 14.315], [9.355, 0.16, 6.798], [1.267, 4.969, 6.812], [10.402, 2.577, 6.722], [9.43, 6.233, 9.198], [3.481, 10.419, 6.013], [10.253, 1.352, 8.972], [1.783, 10.356, 9.786], [5.282, 6.283, 9.635], [2.72, 5.62, 6.491], [3.637, 2.231, 15.312], [10.254, 4.563, 11.206], [5.771, 1.834, 9.345], [4.254, 9.391, 13.232], [0.741, 3.435, 11.919], [7.583, 8.795, 6.213], [6.082, 9.27, 6.677], [5.382, 2.296, 10.83], [4.484, 0.438, 13.045], [8.888, 7.672, 9.703], [2.229, 6.995, 5.727], [6.004, 0.886, 13.634], [9.071, 9.065, 6.869], [2.196, 9.582, 5.442], [0.375, 0.834, 14.383], [1.453, 8.596, 7.767], [3.56, 4.339, 5.825], [7.332, 7.734, 10.158], [3.37, 10.364, 7.653], [9.795, 8.108, 10.99], [4.518, 7.212, 8.55], [3.714, 2.834, 6.512], [10.231, 3.047, 13.104], [5.303, 6.895, 11.989], [10.041, 0.342, 13.098], [7.744, 7.864, 14.59], [2.133, 4.061, 12.523], [0.68, 0.972, 10.236], [4.622, 3.69, 10.958], [3.457, 1.497, 5.582], [0.051, 9.68, 21.531], [3.555, 1.906, 21.739], [8.705, 1.521, 16.116], [6.879, 0.74, 17.858], [5.296, 0.558, 19.764], [7.054, 0.434, 23.12], [5.393, 3.299, 19.909], [7.05, 9.68, 21.533], [3.565, 0.789, 17.969], [5.347, 5.784, 19.414], [7.023, 8.472, 17.915], [5.302, 6.841, 23.551], [7.089, 4.654, 19.408], [3.553, 0.432, 23.118], [8.755, 1.974, 18.095], [6.965, 9.832, 19.441], [1.852, 7.327, 18.09], [1.802, 8.271, 22.015], [8.803, 3.024, 22.035], [8.8, 4.398, 23.504], [1.803, 1.584, 23.555], [8.761, 7.308, 18.26], [5.302, 8.271, 22.015], [0.094, 9.979, 19.448], [1.895, 1.996, 18.212], [5.213, 2.007, 18.314], [5.228, 7.164, 17.886], [3.494, 4.755, 19.428], [3.591, 9.867, 19.432], [7.051, 5.69, 23.13], [3.552, 5.691, 23.129], [5.303, 8.528, 19.872], [8.801, 6.84, 23.55], [5.301, 9.645, 23.482], [9.002, 7.995, 15.657], [1.8, 4.398, 23.504], [5.303, 3.022, 22.036], [3.392, 6.062, 17.862], [8.104, 8.321, 13.049], [1.8, 8.539, 19.795], [0.052, 5.69, 23.128], [5.065, 1.928, 16.099], [3.55, 4.43, 21.55], [0.053, 0.434, 23.118], [8.822, 0.526, 19.479], [7.296, 5.918, 17.684], [1.503, 7.852, 16.07], [0.051, 4.432, 21.549], [5.302, 4.399, 23.504], [7.052, 4.432, 21.549], [10.392, 8.649, 17.947], [0.052, 1.909, 21.74], [8.805, 9.643, 23.483], [1.801, 6.84, 23.549], [1.796, 0.574, 19.714], [3.552, 7.154, 21.734], [0.051, 7.154, 21.732], [8.802, 8.269, 22.016], [8.78, 3.285, 19.811], [7.022, 3.304, 17.801], [1.804, 3.023, 22.035], [8.803, 1.583, 23.557], [7.052, 7.153, 21.732], [7.054, 1.908, 21.741], [0.003, 3.231, 17.792], [3.856, 3.734, 14.655], [0.034, 4.664, 19.364], [5.305, 1.583, 23.558], [1.803, 9.645, 23.484], [1.729, 3.301, 19.843], [8.747, 8.526, 19.903], [3.547, 9.679, 21.53], [0.294, 0.684, 17.637], [3.264, 6.037, 13.473], [6.858, 4.722, 15.849], [2.202, 2.171, 16.088], [0.074, 6.251, 15.427], [3.59, 3.319, 18.059], [6.828, 0.447, 15.709], [6.551, 8.852, 15.043], [5.269, 6.444, 16.038], [0.286, 9.617, 15.929], [1.687, 5.825, 19.617], [3.634, 8.546, 17.872], [8.605, 4.796, 12.942], [6.891, 2.255, 11.547], [3.528, 5.501, 11.18], [10.489, 6.103, 17.705], [8.827, 5.838, 19.682], [0.001, 2.809, 15.378], [9.082, 4.625, 15.321], [4.856, 7.496, 14.06]]}, "structure_after_r2SCAN": {"cell_angstrom": [10.5, 10.5, 29.0], "elements": "Si O O O O Si O Si O O O O O O O O Si O O O O Si Si O Si Si Si Si O O O O O O O O O Si O O O Si Si O O O Si O Si Si Si Si O O Si O O O O O O O Si Si O O Si Si O Si O O O O O O O Hf O O O O O O Hf Hf Hf Hf Hf Hf Hf O O Hf Hf Hf Hf Hf Hf Hf Hf Hf Hf O O O O O Hf O O O Hf O O Hf O O O O O O O O O O O O O Hf O O Hf O O O O O Hf O O O O O O O Sm O Dy O Dy O O Dy O O Sm O Sm O O Sm O Dy", "tags": "00000110011001011111111110001000100000011011111001110100100101001111111022111212111212111222212111111221221221112122111222122212221122221112211211111111111111111111", "positions_angstrom": [[9.438, 1.567, 7.578], [3.667, 6.087, 7.738], [10.252, 8.343, 5.958], [7.912, 2.169, 7.731], [0.241, 3.894, 8.859], [9.545, 7.916, 12.607], [7.209, 2.981, 14.053], [0.986, 3.529, 7.486], [6.335, 0.138, 7.493], [7.307, 5.404, 11.257], [4.467, 1.025, 11.55], [3.45, 8.221, 9.261], [4.907, 9.695, 5.601], [1.287, 2.307, 10.882], [9.073, 8.654, 8.457], [1.291, 4.613, 15.016], [2.57, 4.615, 14.063], [8.404, 0.674, 13.261], [1.597, 5.873, 10.027], [3.396, 1.25, 14.026], [9.956, 6.508, 13.268], [6.379, 6.615, 10.862], [7.138, 1.698, 13.088], [10.321, 0.395, 11.521], [0.155, 5.255, 9.755], [6.342, 1.71, 7.848], [2.511, 9.424, 8.671], [1.383, 8.343, 6.161], [10.309, 9.134, 13.381], [2.467, 2.821, 7.608], [5.47, 8.047, 7.541], [5.261, 2.635, 7.032], [7.035, 6.299, 14.335], [9.355, 0.16, 6.798], [1.267, 4.969, 6.812], [10.402, 2.577, 6.722], [9.43, 6.233, 9.198], [3.481, 10.419, 6.013], [10.253, 1.352, 8.972], [1.775, 10.344, 9.786], [5.273, 6.292, 9.632], [2.72, 5.62, 6.491], [3.504, 2.176, 15.354], [10.239, 4.53, 11.206], [5.775, 1.796, 9.351], [4.067, 9.364, 13.24], [0.69, 3.384, 11.937], [7.583, 8.795, 6.213], [6.082, 9.27, 6.677], [5.349, 2.231, 10.837], [4.377, 0.396, 13.048], [8.87, 7.664, 9.7], [2.229, 6.995, 5.727], [5.912, 0.753, 13.648], [9.071, 9.065, 6.869], [2.196, 9.582, 5.442], [0.272, 0.72, 14.415], [1.453, 8.596, 7.767], [3.56, 4.339, 5.825], [7.311, 7.753, 10.143], [3.37, 10.364, 7.653], [9.75, 8.056, 11.015], [4.518, 7.212, 8.55], [3.714, 2.834, 6.512], [10.158, 2.95, 13.083], [5.274, 6.946, 11.994], [9.986, 0.246, 13.095], [7.606, 7.805, 14.579], [2.061, 4.009, 12.585], [0.66, 0.944, 10.246], [4.596, 3.624, 10.961], [3.457, 1.497, 5.582], [-0.162, 9.579, 21.605], [3.342, 1.805, 21.814], [8.546, 1.329, 16.211], [6.681, 0.639, 17.95], [5.096, 0.457, 19.853], [6.841, 0.333, 23.194], [5.195, 3.196, 19.987], [6.837, 9.579, 21.607], [3.38, 0.684, 18.045], [5.136, 5.678, 19.488], [6.825, 8.384, 17.971], [5.089, 6.74, 23.625], [6.878, 4.55, 19.487], [3.34, 0.331, 23.193], [8.547, 1.868, 18.189], [6.764, 9.722, 19.515], [1.651, 7.228, 18.16], [1.589, 8.17, 22.09], [8.59, 2.923, 22.11], [8.588, 4.297, 23.579], [1.59, 1.483, 23.629], [8.551, 7.195, 18.351], [5.09, 8.17, 22.09], [-0.09, 9.874, 19.515], [1.716, 1.887, 18.288], [5.02, 1.901, 18.405], [5.023, 7.071, 17.963], [3.286, 4.656, 19.504], [3.39, 9.769, 19.51], [6.838, 5.59, 23.204], [3.339, 5.59, 23.204], [5.102, 8.423, 19.939], [8.588, 6.739, 23.625], [5.088, 9.544, 23.557], [8.852, 7.938, 15.648], [1.587, 4.297, 23.578], [5.09, 2.922, 22.11], [3.188, 5.959, 17.932], [8.006, 8.223, 13.037], [1.585, 8.443, 19.86], [-0.161, 5.589, 23.203], [4.909, 1.85, 16.162], [3.337, 4.33, 21.625], [-0.16, 0.333, 23.193], [8.636, 0.418, 19.549], [7.064, 5.822, 17.776], [1.293, 7.791, 16.167], [-0.162, 4.331, 21.623], [5.089, 4.298, 23.578], [6.84, 4.332, 21.624], [10.148, 8.549, 18.018], [-0.16, 1.808, 21.814], [8.592, 9.542, 23.558], [1.588, 6.739, 23.623], [1.605, 0.487, 19.802], [3.339, 7.053, 21.808], [-0.162, 7.053, 21.806], [8.59, 8.169, 22.09], [8.574, 3.174, 19.888], [6.833, 3.19, 17.886], [1.591, 2.922, 22.11], [8.59, 1.482, 23.632], [6.839, 7.053, 21.807], [6.841, 1.808, 21.815], [-0.198, 3.115, 17.879], [3.74, 3.706, 14.753], [-0.166, 4.561, 19.437], [5.092, 1.482, 23.632], [1.59, 9.544, 23.558], [1.529, 3.204, 19.912], [8.523, 8.416, 19.98], [3.334, 9.578, 21.605], [0.154, 0.564, 17.702], [3.206, 5.985, 13.529], [6.588, 4.606, 15.877], [2.08, 2.086, 16.138], [-0.106, 6.184, 15.487], [3.404, 3.222, 18.138], [6.648, 0.37, 15.789], [6.429, 8.812, 15.028], [5.064, 6.449, 16.086], [0.053, 9.541, 15.996], [1.478, 5.728, 19.688], [3.429, 8.45, 17.956], [8.468, 4.678, 12.936], [6.833, 2.205, 11.602], [3.48, 5.484, 11.183], [10.281, 5.994, 17.774], [8.622, 5.727, 19.764], [-0.16, 2.711, 15.436], [8.891, 4.578, 15.376], [4.743, 7.489, 14.067]]}, "notes_on_the_results": {"known_limit": "Where our DFT code holds a lanthanide's 4f shell in the core, it uses pslibrary's PAW files with an added f projector. That projector was set by agreement with VASP, so a repeat in VASP isn't wholly independent. "}, "run_times": ["melt and quench of 2 cells with the learned potential PET-MAD, 64 runs (164 atoms): 3,714 to 6,602 s each on 4 vCPUs (AMD EPYC).", "r²SCAN relaxation in our DFT code, 128 runs (164 atoms): 125 to 1,239 s each on 16 vCPUs (AMD EPYC, Intel Xeon).", "HSE06 single point in our DFT code, 4 runs (164 atoms): 522 to 854 s each on 16 vCPUs (AMD EPYC, Intel Xeon)."]}